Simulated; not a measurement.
{"material": "amorphous Al₀.₇Si₀.₃O₁.₆₅ on monolayer WS₂", "family": "amorphous insulators on monolayer channels", "design": {"channel": "WS2", "host": "Al", "guest": "Si", "share": 0.3, "nitrogen": 0}, "what": "one cell of amorphous Al₀.₇Si₀.₃O₁.₆₅", "formula": "Al32O76Si14", "method": "Quenched from the melt with the learned potential PET-MAD, which also gave the vibrations, and relaxed with its cell in r²SCAN (our DFT code). The gap with vibrations is from one snapshot, so its difference from the gap at rest is noisy. A gap is at Γ. It passes over one filled level for every 20 anions, and up to as many empty ones that are spread over fewer than ten atoms. Our DFT code is version 0.2.0, and VASP is version 6.6.1, in our patched build r10. PET-MAD gives forces in two ways, as the gradient of its energy and by a quicker direct prediction, which needn't agree with it. This cell was quenched with the gradient, and the glasses in the method's own check against measurements with the direct forces. The optical permittivity is from r²SCAN in VASP.", "check_against_measurements": {"summary": "This method failed its check, against 20 barriers for holes by photoemission on MoS₂ and WS₂ of one or more layers. A change of insulator was 1.31 eV off (root mean square), where 0.5 was allowed and predicting no change gives 1.28. The values were 1.0 eV off, and the worst, one each of TiO₂ and ZnO, 2.5 eV. Three changes of channel on silica were 0.95 eV off, against 0.57. Six conduction edges by internal photoemission were from 0.4 eV too low to 1.4 eV too high. These figures are from before hydrogen was tethered to the anions in the melt. The channel's gap, which the barrier for electrons subtracts, is unchecked, as are the density, the permittivity and the bonds.", "properties": {}}, "caveats": ["By our own rule, a cell is partly crystallised if its cations' strongest Bragg peak is over half a perfect crystal's. Glassy ones have 0.15 to 0.4 of it, and some lie between.", "The hybrid's gaps of these glasses can miss those of real films by about 2 eV either way. Silica's is 9.9 eV against a measured 8.9 (Afanas'ev and Stesmans, 2000)."], "quench_ps": 13.8, "partly_crystallised": false, "density_g_cm3": 2.526, "optical_permittivity_zz": 2.371, "gap_ev": {"r2scan": 4.89, "hse06": 5.997, "dielectric_dependent_pbe0": 8.481, "dielectric_dependent_pbe0_with_vibrations": 8.183}, "cations": {"Al": {"anions_around": 4.25, "median_bond_angstrom": 1.785}, "Si": {"anions_around": 4.0, "median_bond_angstrom": 1.615}}, "largest_force_left_ev_angstrom": 0.055, "structure_from_learned_potential": {"lattice_angstrom": [[11.782, 0.0, 0.0], [0.0, 11.782, 0.0], [0.0, 0.0, 11.782]], "sites_fractional": [["O", 0.3286, 0.1953, 0.8301], ["O", 0.9605, 0.0499, 0.6922], ["O", 0.2597, 0.7686, 0.1553], ["Si", 0.6131, 0.2814, 0.4014], ["Si", 0.0105, 0.5746, 0.9988], ["Al", 0.0354, 0.4042, 0.3216], ["Al", 0.5119, 0.898, 0.9487], ["O", 0.3719, 0.431, 0.3488], ["O", 0.1419, 0.9459, 0.5674], ["O", 0.6591, 0.8733, 0.9326], ["Al", 0.6443, 0.106, 0.7218], ["Al", 0.3382, 0.4905, 0.6892], ["Si", 0.5422, 0.891, 0.6167], ["Si", 0.7712, 0.5332, 0.787], ["O", 0.4557, 0.4172, 0.6261], ["O", 0.4907, 0.6214, 0.4774], ["Al", 0.9066, 0.7231, 0.7997], ["O", 0.6545, 0.4874, 0.7383], ["Al", 0.7237, 0.2026, 0.9623], ["O", 0.9364, 0.0421, 0.4442], ["O", 0.9349, 0.5043, 0.2987], ["Al", 0.5029, 0.4306, 0.2637], ["Al", 0.8714, 0.3152, 0.4871], ["O", 0.1613, 0.8778, 0.3298], ["Al", 0.2499, 0.7596, 0.2993], ["Al", 0.1438, 0.9586, 0.9881], ["Al", 0.171, 0.5841, 0.4857], ["Si", 0.3139, 0.3287, 0.8608], ["O", 0.9962, 0.8246, 0.4727], ["O", 0.3059, 0.5452, 0.5508], ["O", 0.8626, 0.8695, 0.838], ["O", 0.8701, 0.2269, 0.9734], ["Al", 0.5228, 0.4236, 0.9828], ["O", 0.7801, 0.869, 0.4554], ["O", 0.0114, 0.2678, 0.7901], ["O", 0.5683, 0.4129, 0.4199], ["O", 0.3064, 0.03, 0.2052], ["Al", 0.9708, 0.1398, 0.3321], ["O", 0.3267, 0.6595, 0.9738], ["O", 0.8982, 0.1243, 0.2063], ["O", 0.9067, 0.6049, 0.0825], ["O", 0.0293, 0.433, 0.9868], ["Al", 0.5589, 0.2441, 0.1182], ["Al", 0.4763, 0.0736, 0.522], ["Al", 0.2372, 0.4726, 0.3082], ["Al", 0.3696, 0.7142, 0.5252], ["O", 0.3299, 0.0705, 0.5385], ["Si", 0.5079, 0.6801, 0.3472], ["O", 0.7529, 0.664, 0.8434], ["O", 0.8444, 0.0067, 0.0435], ["O", 0.261, 0.3529, 0.983], ["O", 0.4611, 0.0078, 0.865], ["O", 0.5874, 0.2877, 0.2634], ["O", 0.4495, 0.3765, 0.8557], ["Al", 0.9684, 0.1124, 0.0624], ["O", 0.8457, 0.6581, 0.4863], ["Al", 0.5542, 0.3759, 0.7317], ["Al", 0.4454, 0.4736, 0.4856], ["Si", 0.0176, 0.1831, 0.6871], ["O", 0.7431, 0.2688, 0.4379], ["O", 0.8662, 0.6004, 0.6964], ["O", 0.1674, 0.8176, 0.9597], ["O", 0.0473, 0.6203, 0.5687], ["O", 0.5324, 0.1899, 0.4597], ["O", 0.6097, 0.7652, 0.3338], ["Al", 0.6447, 0.7672, 0.824], ["O", 0.921, 0.2169, 0.5895], ["O", 0.8401, 0.4397, 0.8552], ["O", 0.7137, 0.0869, 0.8594], ["O", 0.08, 0.9972, 0.1157], ["O", 0.0171, 0.8056, 0.7162], ["O", 0.1067, 0.0799, 0.3394], ["Si", 0.9155, 0.5746, 0.5672], ["O", 0.6386, 0.8284, 0.6899], ["O", 0.4974, 0.7643, 0.8722], ["O", 0.2184, 0.7319, 0.5311], ["Al", 0.7765, 0.9621, 0.921], ["Al", 0.0912, 0.7862, 0.5868], ["O", 0.1468, 0.4009, 0.2098], ["O", 0.8882, 0.7497, 0.2896], ["Al", 0.9062, 0.622, 0.2249], ["O", 0.6762, 0.1472, 0.0948], ["O", 0.6107, 0.2455, 0.7256], ["O", 0.1387, 0.4458, 0.4236], ["O", 0.9913, 0.6385, 0.8818], ["O", 0.1431, 0.1586, 0.6361], ["Al", 0.8646, 0.0696, 0.5705], ["Al", 0.6585, 0.8979, 0.3751], ["O", 0.2519, 0.3967, 0.7598], ["Si", 0.3381, 0.0616, 0.85], ["Al", 0.0707, 0.9565, 0.4304], ["Al", 0.7672, 0.0566, 0.1695], ["Al", 0.1696, 0.997, 0.2338], ["O", 0.7331, 0.0575, 0.6176], ["O", 0.5542, 0.9408, 0.4815], ["O", 0.5287, 0.5651, 0.948], ["Si", 0.382, 0.0385, 0.0949], ["Al", 0.9397, 0.3375, 0.9007], ["O", 0.0451, 0.0152, 0.8966], ["O", 0.3888, 0.6032, 0.7666], ["Al", 0.138, 0.3459, 0.0645], ["O", 0.6919, 0.9923, 0.2721], ["O", 0.8988, 0.4451, 0.5426], ["O", 0.385, 0.7542, 0.3684], ["O", 0.4579, 0.926, 0.0792], ["O", 0.5121, 0.5802, 0.2561], ["Al", 0.9882, 0.938, 0.7874], ["Si", 0.4312, 0.6412, 0.8898], ["O", 0.2814, 0.0319, 0.9792], ["O", 0.6272, 0.3157, 0.9845], ["O", 0.4287, 0.8163, 0.6123], ["Si", 0.2201, 0.718, 0.0363], ["O", 0.5224, 0.0251, 0.6624], ["O", 0.9679, 0.2827, 0.3733], ["Si", 0.8723, 0.7776, 0.423], ["Si", 0.2256, 0.0467, 0.6211], ["O", 0.2622, 0.0037, 0.7489], ["O", 0.4801, 0.3883, 0.1202], ["O", 0.4448, 0.1567, 0.0825], ["O", 0.0721, 0.2184, 0.0656], ["O", 0.2061, 0.6195, 0.3356], ["O", 0.1283, 0.6156, 0.0586]]}, "structure_after_r2scan": {"lattice_angstrom": [[11.79, 0.099, -0.102], [0.099, 11.65, -0.092], [-0.102, -0.092, 11.836]], "sites_fractional": [["O", 0.3268, 0.1963, 0.8295], ["O", 0.9598, 0.0479, 0.688], ["O", 0.2658, 0.7637, 0.1556], ["Si", 0.613, 0.2775, 0.401], ["Si", 0.013, 0.5761, 0.9981], ["Al", 0.0342, 0.4053, 0.3195], ["Al", 0.5134, 0.8985, 0.9507], ["O", 0.3735, 0.4295, 0.3488], ["O", 0.1436, 0.9467, 0.5655], ["O", 0.6603, 0.872, 0.9343], ["Al", 0.6475, 0.1069, 0.7227], ["Al", 0.3374, 0.4892, 0.6873], ["Si", 0.5415, 0.8927, 0.618], ["Si", 0.7713, 0.5334, 0.7838], ["O", 0.455, 0.4126, 0.6262], ["O", 0.4921, 0.6206, 0.4821], ["Al", 0.9086, 0.7216, 0.7974], ["O", 0.6533, 0.4907, 0.7335], ["Al", 0.7223, 0.2006, 0.9636], ["O", 0.9377, 0.0435, 0.4407], ["O", 0.9359, 0.5098, 0.2953], ["Al", 0.5027, 0.4299, 0.2653], ["Al", 0.8706, 0.314, 0.4836], ["O", 0.1626, 0.8761, 0.3277], ["Al", 0.2518, 0.7563, 0.2981], ["Al", 0.1439, 0.9591, 0.9869], ["Al", 0.1708, 0.5836, 0.4847], ["Si", 0.3117, 0.3317, 0.8602], ["O", 0.9977, 0.8255, 0.471], ["O", 0.3074, 0.5432, 0.5489], ["O", 0.8631, 0.8685, 0.8356], ["O", 0.8679, 0.226, 0.976], ["Al", 0.5214, 0.4242, 0.985], ["O", 0.7815, 0.8781, 0.461], ["O", 0.0075, 0.2648, 0.7924], ["O", 0.5706, 0.4112, 0.4226], ["O", 0.305, 0.0314, 0.2038], ["Al", 0.9712, 0.1403, 0.331], ["O", 0.3306, 0.6542, 0.9723], ["O", 0.8976, 0.125, 0.2053], ["O", 0.9115, 0.6138, 0.0811], ["O", 0.0261, 0.4322, 0.9885], ["Al", 0.558, 0.2433, 0.1177], ["Al", 0.4745, 0.077, 0.5256], ["Al", 0.2368, 0.4687, 0.3083], ["Al", 0.369, 0.714, 0.5278], ["O", 0.3289, 0.0747, 0.543], ["Si", 0.5097, 0.6803, 0.354], ["O", 0.7547, 0.6644, 0.8426], ["O", 0.8456, 0.0026, 0.0452], ["O", 0.258, 0.3548, 0.9816], ["O", 0.4606, 0.0079, 0.8669], ["O", 0.5853, 0.2845, 0.2638], ["O", 0.4472, 0.3782, 0.8567], ["Al", 0.9672, 0.1113, 0.0625], ["O", 0.8438, 0.6639, 0.4873], ["Al", 0.5541, 0.3786, 0.7343], ["Al", 0.4466, 0.4715, 0.4872], ["Si", 0.0145, 0.1824, 0.6863], ["O", 0.7443, 0.2607, 0.434], ["O", 0.8663, 0.5994, 0.6945], ["O", 0.1729, 0.8168, 0.9597], ["O", 0.0465, 0.619, 0.5662], ["O", 0.531, 0.1894, 0.4592], ["O", 0.61, 0.7666, 0.3426], ["Al", 0.6443, 0.7666, 0.8236], ["O", 0.9194, 0.2172, 0.5874], ["O", 0.8382, 0.438, 0.8528], ["O", 0.7149, 0.0839, 0.86], ["O", 0.0803, 0.9946, 0.1148], ["O", 0.0177, 0.8047, 0.7148], ["O", 0.1077, 0.0804, 0.3387], ["Si", 0.9144, 0.5764, 0.5651], ["O", 0.6388, 0.8282, 0.6908], ["O", 0.498, 0.7646, 0.8715], ["O", 0.2179, 0.7306, 0.5335], ["Al", 0.7775, 0.9587, 0.9221], ["Al", 0.0912, 0.7872, 0.587], ["O", 0.1454, 0.398, 0.2092], ["O", 0.8817, 0.7557, 0.2904], ["Al", 0.9048, 0.628, 0.2226], ["O", 0.6752, 0.1434, 0.0936], ["O", 0.6142, 0.2479, 0.7333], ["O", 0.1393, 0.4442, 0.4215], ["O", 0.9941, 0.6368, 0.8802], ["O", 0.1409, 0.1606, 0.638], ["Al", 0.8622, 0.0673, 0.5651], ["Al", 0.658, 0.9026, 0.3789], ["O", 0.2501, 0.4001, 0.7585], ["Si", 0.3367, 0.0618, 0.8509], ["Al", 0.0728, 0.9564, 0.4282], ["Al", 0.768, 0.0535, 0.17], ["Al", 0.1704, 0.9958, 0.2333], ["O", 0.7332, 0.0607, 0.6167], ["O", 0.5525, 0.9431, 0.4841], ["O", 0.5337, 0.5648, 0.9464], ["Si", 0.3799, 0.0396, 0.0948], ["Al", 0.9369, 0.3352, 0.903], ["O", 0.042, 0.0152, 0.897], ["O", 0.391, 0.603, 0.764], ["Al", 0.1371, 0.3443, 0.0635], ["O", 0.6941, 0.9917, 0.2733], ["O", 0.8937, 0.4469, 0.5366], ["O", 0.3849, 0.7535, 0.3722], ["O", 0.4576, 0.9255, 0.0796], ["O", 0.5163, 0.5797, 0.2614], ["Al", 0.9859, 0.9383, 0.7857], ["Si", 0.434, 0.6409, 0.8879], ["O", 0.28, 0.0338, 0.9784], ["O", 0.6255, 0.3146, 0.9874], ["O", 0.428, 0.8195, 0.6129], ["Si", 0.2248, 0.715, 0.0354], ["O", 0.5232, 0.0289, 0.6652], ["O", 0.9667, 0.285, 0.3712], ["Si", 0.8713, 0.7826, 0.4243], ["Si", 0.2252, 0.0478, 0.6224], ["O", 0.2613, 0.0023, 0.7494], ["O", 0.4799, 0.3906, 0.1208], ["O", 0.442, 0.1583, 0.0838], ["O", 0.0716, 0.2162, 0.0633], ["O", 0.2061, 0.6179, 0.3357], ["O", 0.1335, 0.6132, 0.0557]]}, "run_times": ["r²SCAN and HSE06 on the channel in our DFT code, 2 runs (3 to 12 atoms): 22 to 28 s each on 16 vCPUs (AMD EPYC, Intel Xeon).", "melt and quench of the film with PET-MAD, 16 runs (147 atoms): 2,359 to 2,968 s each on 4 vCPUs (AMD EPYC).", "relaxation of the sheet on the film with PET-MAD and D3, 16 runs (183 atoms): 228 to 1,044 s each on 4 vCPUs (AMD EPYC, Intel Xeon).", "r²SCAN+rVV10 relaxation of the stack in our DFT code, 16 runs (183 atoms): 60 to 140 s each on 16 vCPUs (AMD EPYC, Intel Xeon).", "melt, quench and vibrations of the glass with PET-MAD, on its energy's gradient, 6 runs (122 atoms): 3,114 to 6,176 s each on 4 vCPUs (AMD EPYC, Intel Xeon).", "r²SCAN relaxation of the glass in our DFT code, 6 runs (122 atoms): 150 to 490 s each on 16 vCPUs (AMD EPYC, Intel Xeon).", "levels of the glass in our DFT code, once with HSE06 and twice with dielectric-dependent PBE0, 6 runs (122 atoms): 171 to 415 s each on 16 vCPUs (AMD EPYC, Intel Xeon)."]}